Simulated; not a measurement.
{"formula": "W2MoTe2Se2S2", "space_group": "P3m1", "property": "relaxed structure and formation energy", "method": {"name": "r²SCAN+rVV10", "program": "our DFT code", "known_error": "On layered crystals in our tests, it missed measured formation enthalpies by 0.08 eV per atom and volumes by 1.9% on average. Its competing phases and elements may have used any of our builds. Put on one zero, their energies agreed within 0.13 meV per atom in nine of ten, but about one magnetic run in fifty ended in another state."}, "notes": ["A learned potential took the relaxation's first steps, and DFT finished it. No distortion of lower symmetry was looked for, except any that an order of spins or orbitals brings, so the crystal may be unstable against one.", "The values with spin–orbit coupling rest on a further run, with no atom moved. All the others leave it out. In our tests on six compounds, our DFT code and VASP differed by 0.01 eV per atom on average in the coupling's effect on the formation energy.", "The hull is built from a list of measured and predicted phases of these elements, in the same method. Most of those were relaxed by a learned potential and then loosely by DFT, which in a few left the potential's cell as it was.", "In our tests the cohesive energies of 22 transition metals missed by 0.4 eV per atom on average, and a compound carries its elements' errors in proportion.", "A label such as W1 counts that element's sites, in the structure's order."], "caution": "Some of these results are doubtful; see the notes after them.", "values": {"formation_energy_eV_per_atom": -0.542, "energy_above_hull_meV_per_atom": 70, "cohesive_energy_eV_per_atom": 4.92, "band_gap_eV": 0.0, "states_at_fermi_level_per_eV_per_atom": 0.03, "unenhanced_sommerfeld_coefficient_mJ_per_K2_per_mol_of_atoms": 0.08, "density_g_per_cm3": 7.93, "volume_Å3_per_atom": 21.89, "magnetic_order": "none", "formation_energy_with_spin_orbit_eV_per_atom": -0.522, "band_gap_with_spin_orbit_eV": 0.0, "states_at_fermi_level_with_spin_orbit_per_eV_per_atom": 0.04, "dimensions_of_bonding": 2, "is_polar": true, "nearest_neighbours_Å": {"W–S": 2.44, "W–Se": 2.53, "Mo–Te": 2.69}, "neighbours": {"W1": "6 S at 2.44 Å and 6 W at 3.32 Å [WS₆ trigonal prism]", "W2": "6 Se (3 at 2.53 and 3 at 2.54 Å) and 6 W at 3.32 Å [WSe₆ trigonal prism]", "Mo": "6 Te at 2.69 Å and 6 Mo at 3.32 Å [MoTe₆ trigonal prism]", "Te1 and Te2": "3 Mo at 2.69 Å", "Se1 and Se2": "3 W at 2.53 to 2.54 Å", "S1 and S2": "3 W at 2.44 Å"}, "lowest_mixture_of_other_formulas": [{"formula": "MoTe2", "space_group": "P6_3/mmc", "share_of_atoms": 0.333, "formation_energy_eV_per_atom": -0.306, "structure_is_from": "the Materials Project"}, {"formula": "WS2", "space_group": "P6_3/mmc", "share_of_atoms": 0.333, "formation_energy_eV_per_atom": -0.916, "structure_is_from": "the Materials Project"}, {"formula": "WSe2", "space_group": "P6_3/mmc", "share_of_atoms": 0.333, "formation_energy_eV_per_atom": -0.614, "structure_is_from": "the Materials Project"}], "energy_above_that_mixture_meV_per_atom": 70}, "structure": {"cell": {"a": 3.322, "c": 20.622}, "sites": [["W", "1a", 0, 0, 0], ["W", "1b", "1/3", "2/3", 0.3075], ["Mo", "1a", 0, 0, 0.6442], ["Te", "1b", "1/3", "2/3", 0.5529], ["Te", "1b", "1/3", "2/3", 0.7355], ["Se", "1a", 0, 0, 0.2271], ["Se", "1a", 0, 0, 0.3879], ["S", "1b", "1/3", "2/3", 0.0734], ["S", "1b", "1/3", "2/3", 0.9266]], "relaxed_in": "r²SCAN+rVV10", "before_relaxation": {"source": "a calculated one from the Alexandria database", "space_group": "P3m1", "cell": {"a": 3.344, "c": 22.708}, "sites": [["W", "1a", 0, 0, 0], ["W", "1b", "1/3", "2/3", 0.3117], ["Mo", "1a", 0, 0, 0.647], ["Te", "1b", "1/3", "2/3", 0.5634], ["Te", "1b", "1/3", "2/3", 0.7306], ["Se", "1a", 0, 0, 0.2379], ["Se", "1a", 0, 0, 0.3854], ["S", "1b", "1/3", "2/3", 0.067], ["S", "1b", "1/3", "2/3", 0.933]]}}, "notes_on_the_results": {"notes": ["The states at the Fermi level are averaged over about 0.1 eV. Its bands overlap so little that this average may be what gives it most of them, so they and the Sommerfeld coefficient are only rough.", "Through its 6 S, W1 shares edges with 6 W. Through its 6 Se, W2 shares edges with 6 W. Through its 6 Te, Mo shares edges with 6 Mo.", "The strongest bonds, judged by their lengths, form layers, and the shortest contact between those is Se–S at 3.70 Å.", "The formation energy is relative to bcc W, bcc Mo, trigonal Te, trigonal Se and orthorhombic S₈.", "Another structure of this formula, one from the Materials Project in space group P3m1 too but with its atoms arranged differently, lies 17 meV per atom above the crystal.", "No lower state came from starting with parallel spins.", "Any gap is under 0.05 eV, as the valence and conduction bands touch or nearly do.", "With spin–orbit coupling any gap is at most 0.04 eV.", "Its bands, in r²SCAN+rVV10, touch or overlap only slightly, and that functional can close a real gap."]}, "run_times": {"relaxation_and_ground_state": ["The learned potential PET-MAD, first guess at the structure, which DFT may not use (9 atoms): 10 s on 4 vCPUs (AMD EPYC).", "Our DFT code, r²SCAN+rVV10 single point, 5 runs (9 atoms): from 10 s (225 k-points, spin-polarised, light settings) to 16 s (288 k-points) on 4 vCPUs (AMD EPYC), summing to 65 s.", "Our DFT code, r²SCAN+rVV10 relaxation, 3 runs (9 atoms): from 14 s (144 k-points, 6 steps) to 15 s (450 k-points, 4 steps) on 16 vCPUs (AMD EPYC), summing to 44 s.", "Our DFT code, r²SCAN+rVV10 single point with band energies, 3 runs (9 atoms, 288 k-points): from 7 s (bands at 49 k-points) to 29 s (bands at 482 k-points) on 16 vCPUs (AMD EPYC), summing to 53 s.", "Our DFT code, r²SCAN+rVV10 single point with band energies (9 atoms, 288 k-points, bands at 11 k-points): 15 s on 4 vCPUs (AMD EPYC).", "Our DFT code, r²SCAN+rVV10 single point with density of states (9 atoms, 144 k-points, 1,152-point k-mesh for the density of states): 19 s on 16 vCPUs (AMD EPYC).", "Our DFT code, r²SCAN+rVV10+SOC single point with density of states (9 atoms, 144 k-points, 1,152-point k-mesh for the density of states): 91 s on 16 vCPUs (AMD EPYC).", "Our DFT code, r²SCAN+rVV10+SOC single point with band energies (9 atoms, 144 k-points, bands at 11 k-points): 14 s on 16 vCPUs (AMD EPYC).", "Together these used 65 vCPU-minutes."]}}